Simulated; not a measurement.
{"formula": "CaAlF5", "space_group": "P2_12_12_1", "property": "spin–orbit splittings at the band edges", "method": {"name": "r²SCAN with spin–orbit coupling", "program": "dft", "known_error": "In our tests on 11 semiconductors with no atom heavier than tellurium, r²SCAN's split-off energies were typically 5% under the measured ones (in Carrier and Wei, arXiv:cond-mat/0403409), while its gaps are usually too narrow, and its spin splittings have had only one test against measurement (Sakano et al., arXiv:1205.3005)."}, "notes": ["The bands, and so the gap, were made self-consistent with spin–orbit coupling, with no atom moved.", "Coordinates of k are in the reciprocal axes of the conventional cell.", "The remaining notes are on the crystal's structure and ground state.", "The gap of a halide in r²SCAN is typically 25 to 35% too narrow, by our tests."], "structure": {"cell": {"a": 4.683, "b": 5.292, "c": 13.281}, "sites": [["Ca", "4a", 0.2477, 0.1441, 0.1627], ["Al", "4a", 0.1827, 0.8331, 0.9073], ["F", "4a", 0.0009, 0.1097, 0.9394], ["F", "4a", 0.0432, 0.2734, 0.7017], ["F", "4a", 0.0727, -0.0046, 0.3277], ["F", "4a", 0.0956, 0.1417, 0.5209], ["F", "4a", 0.1535, 0.4559, 0.376]], "relaxed_in": "r²SCAN", "starting_structure": "a guess, made by putting other elements into another crystal's structure, and relaxing or resizing it with learned potentials"}, "values": {"r²SCAN_gap_without_the_coupling_eV": 8.46, "r²SCAN_gap_with_the_coupling_eV": 8.46, "valence_top_at": "near k = (0.04, 0.04, 0)", "conduction_bottom_at": "Γ", "valence_spin_splitting_meV": 1, "conduction_spin_splitting_meV": 0, "conduction_spin_splitting_coefficient_α_eV_Å": "under 0.05"}, "ground_state": {"method": "r²SCAN", "program": "dft", "energy_above_hull_meV_per_atom": 28, "magnetic_order": "none"}, "notes_on_the_results": {"notes": ["Without the coupling, neither edge is a threefold level that lies clear of the other bands, so no split-off energy is given.", "Spins at the valence edge: the band's two branches lie 1.2 meV apart. The edge lies 0.075 Å⁻¹ from Γ, where time reversal makes them meet, and 4.3 meV higher than the band there. That is more than the splitting, so the edge has been moved by something else, and no linear coefficient describes it.", "Spins at the conduction edge: the band's two branches lie within 1 meV of each other. Near Γ they have no splitting that is linear in k, or one with a coefficient under 0.05 eV Å.", "The remaining notes are on the crystal's structure and ground state.", "Another structure of this formula, a measured one (COD 1000300) in space group C2/c, lies 23 meV per atom below the crystal."]}, "run_times": {"this_property": ["r²SCAN+SOC single point with band energies (28 atoms, 32 k-points, with a search for the band edges over many further k-points): 2.3 min on 16 vCPUs (Intel Xeon)."]}}